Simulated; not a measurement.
{"about": "The threshold displacement energy is the least kinetic energy that one atom of a crystal has to be given for a defect to be left behind. It decides which ions and electrons damage the crystal in plasma etching, ion implantation and electron microscopy, and it depends strongly on the direction of the kick.", "case": "Si, bonded to 4 Si, in Si (diamond structure), kicked in one direction (random direction 3, along [−1 −0.48 0.9], 16° from pointing at a bonded neighbour)", "series": ["Displacing Si, bonded to 4 Si, in Si (diamond structure), as the kick's direction (indexed in cubic axes) changes", "Displacing an atom A, bonded to 4 A, in crystals A of the diamond structure, with the kick's direction fixed (random direction 3, along [−1 −0.48 0.9], 16° from pointing at a bonded neighbour), as the crystal changes"], "method": "Born–Oppenheimer molecular dynamics in r²SCAN, in VASP (plane waves to 300 eV, the PAW files Si, one mean-value k-point, no spin, and Gaussian smearing of 0.1 eV), in a cell of 144 atoms at the lattice constants of r²SCAN. One atom of the relaxed crystal is given the kick, and our own velocity Verlet integrator moves the atoms on VASP's forces. Friction on the half of the atoms that lie farthest from the kick stands in for the rest of the crystal. A trajectory ends once every atom is back on a site of its own element, though not necessarily its first one, or once the damage has stopped changing. In this crystal the damage was watched for twice as long as in others, and wasn't relaxed, so it's read from the last, warm frame. Its thresholds may therefore be too low. In a test with a classical potential, 2 of the 18 vacancies that this rule found healed when they were relaxed, and one became a bond defect. In this crystal's own trajectories, some damage healed only after 0.6 to 1.2 ps, but all 16 of the thresholds' pairs that were followed to about 3 ps lasted. The kick is raised in strides of 20%, or more while no atom gets far, and the first stride that leaves damage is halved. Where an atom first went over 1.8 bonds and came back, at under two thirds of the threshold, the kicks 9.5% on either side are tried too.", "limits": "The nuclei are classical and start at rest, with no thermal or zero-point motion, which would blur the threshold. The electrons stay in their lowest state without spin, so excited states and doping play no part. The cell as a whole is neutral, though a vacancy and an interstitial in it can take opposite charges. Damage counts as lasting if it's still there at the end, however small the barrier to its healing, so much of it may not survive at room temperature. A stronger kick doesn't always leave more damage, and a narrow window of damage can be missed between the kicks that were tried, or below them.", "tests_of_the_method": "The cell's size, the friction and the rules for ending a trajectory were tested without DFT, on 180 thresholds in eight classical models of Si, diamond, SiC, GaN, CdTe, quartz and MgO, against longer runs in cells of about 4,000 atoms with no friction, and with the damage relaxed in both. Of the thresholds for any damage, 60% were the same and 86% within 20%, but 8% differed by over a factor of 1.5, and those for a vacancy and an interstitial did about as well. In the same models a search in steps of 9.5% found a lower window of damage in a tenth of the cases, a median 30% lower. The PAW files' errors at short range are from two free atoms' energy in r²SCAN, in VASP at 400 eV, less that with all electrons, in PySCF. Of 24 relaxed vacancy–interstitial pairs that were drawn at random (in Al2O3, AlN, GaAs, Ge, MgO, Si3N4, SiC, SiGe, SiO2), and run for 0.5 ps at about 250 K, 24 lasted. ", "lab_check": "In tetrahedral semiconductors this method passed its check against measurements. It sets r²SCAN's least threshold for a vacancy and an interstitial, over 10 to 16 directions, against one study's least threshold for each atom, as measured by irradiation with electrons: Si in Si, 10.4 against 12.9 eV (−19%, Loferski and Rappaport, Phys. Rev. 111, 432 (1958)); Ge in Ge, 9.52 against 14.5 eV (−34%, Loferski and Rappaport, Phys. Rev. 111, 432 (1958)); C in diamond, 31.1 against 35 eV (−11%, Phys. Rev. B 14, 3690 (1976)); C in SiC (3C), 18 against 21 eV (−14%, Limoge, C. R. Physique 9, 370 (2008)); As in GaAs, 10.4 against 10 eV (+4%, Barry et al., IEEE Trans. Nucl. Sci. 37, 1726 (1990)); P in InP, 10.4 against 8 eV (+30%, Massarani and Bourgoin, Phys. Rev. B 34, 2470 (1986)); Ga in GaN, 23.7 against 19 eV (+25%, IEEE Trans. Nucl. Sci. (2002)). The median error is 19%, against a pass mark of 25%. Of the 13 pairs whose measured values differ by a factor of 1.5 or more, 11 are in the right order, against a mark of 80%, and the error in their log ratios is 32% of those ratios' size, against a mark of 50%. Our rule for an empty site was changed after InP's first results had been seen. That is 7 of the 14 atoms that were planned, and the rest were left out for their cost and their little use in chips. Indium in InP wasn't among them, as its two measurements disagree (3 to 4 eV, and 6.7), but our 10.4 eV is at least 55% over both, and with 6.7 the pairs' order would just miss its mark. Our damage may be among any element and has to last only a picosecond or less, whereas a measurement is put down to one element, and sees only defects that last far longer.", "crystal_in_r²SCAN": {"name": "Si (diamond structure)", "axes_in_which_directions_are_indexed_Å": {"a": [5.44, 0.0, 0.0], "b": [0.0, 5.44, 0.0], "c": [0.0, 0.0, 5.44]}, "volume_per_atom_Å³": 20.12, "masses_Da": {"Si": 28.08}, "shortest_distance_between_the_supercell's_images_Å": 15.9, "the_struck_atom's_bonds_Å": {"Si": [2.36, 2.36, 2.36, 2.36]}, "the_struck_atom's_Bader_charge": 0.0, "mean_Bader_charges": {"Si": 0.0}}, "direction": {"name": "random direction 3, along [−1 −0.48 0.9], 16° from pointing at a bonded neighbour", "unit_vector": [-0.701, -0.335, 0.629], "atoms_near_its_line": [{"element": "Si", "ahead_Å": 2.27, "aside_Å": 0.65}, {"element": "Si", "ahead_Å": 3.62, "aside_Å": 1.3}]}, "threshold_displacement_energy_in_r²SCAN": {"for_any_lasting_damage": {"eV": 13.7, "between_eV": [13.1, 14.3]}, "for_a_vacancy_and_an_interstitial": {"eV": 13.7, "between_eV": [13.1, 14.3]}, "about": "Each is the middle of the two kicks that it lies between. The second needs an empty site: one that is left over when as many sites as possible are each given an atom of their own, within 0.8 of their shortest bond, or 0.65 for an atom of another element that has a nearer site. Since this crystal's frames are warm, the atom that started on a site also fills it from within a whole bond, if it's on no other site. The second is usually sought up to three times the first, or 153 eV. The first also counts switched bonds and swapped atoms. Either counts damage among any of the crystal's elements, and not only the struck one."}, "kicks_tried_in_r²SCAN": [{"kick_eV": 6.91, "outcome": "no damage: the crystal healed", "farthest_move_of_the_struck_atom_Å": 0.82, "most_kinetic_energy_of_another_atom_eV": 3.6, "fs": 160, "steps": 50, "drift_in_energy_as_percent_of_the_kick": -0.3}, {"kick_eV": 8.29, "outcome": "no damage: the crystal healed", "farthest_move_of_the_struck_atom_Å": 0.89, "most_kinetic_energy_of_another_atom_eV": 4.5, "fs": 175, "steps": 56, "drift_in_energy_as_percent_of_the_kick": -0.6}, {"kick_eV": 9.95, "outcome": "no damage: the crystal healed", "farthest_move_of_the_struck_atom_Å": 1.01, "most_kinetic_energy_of_another_atom_eV": 5.4, "fs": 200, "steps": 63, "drift_in_energy_as_percent_of_the_kick": -0.7}, {"kick_eV": 11.9, "outcome": "no damage: the crystal healed", "farthest_move_of_the_struck_atom_Å": 1.26, "most_kinetic_energy_of_another_atom_eV": 6.7, "fs": 253, "steps": 74, "drift_in_energy_as_percent_of_the_kick": -0.7}, {"kick_eV": 13.1, "outcome": "no damage: the crystal healed", "farthest_move_of_the_struck_atom_Å": 1.49, "most_kinetic_energy_of_another_atom_eV": 7.4, "fs": 273, "steps": 92, "drift_in_energy_as_percent_of_the_kick": -0.5}, {"kick_eV": 14.3, "outcome": "damage (empty sites: 1 Si; atoms between sites or sharing one: 1 Si)", "farthest_move_of_the_struck_atom_Å": 1.76, "most_kinetic_energy_of_another_atom_eV": 8.2, "fs": 517, "steps": 129, "drift_in_energy_as_percent_of_the_kick": -0.4}], "course_of_the_weakest_damaging_kick_in_r²SCAN": {"kick_eV": 14.3, "columns": ["fs", "the struck atom's distance from its site, Å", "its kinetic energy, eV", "the cell's potential energy, eV"], "rows": [[3.43, 0.34, 13.28, 1.0], [5.83, 0.56, 10.98, 3.18], [8.54, 0.77, 6.98, 6.42], [12.15, 0.96, 2.73, 7.38], [17.54, 1.09, 1.82, 4.1], [25.16, 1.19, 1.68, 4.71], [37.01, 1.34, 1.08, 7.26], [54.6, 1.56, 0.32, 10.55], [86.21, 1.76, 0.01, 12.21]], "highest_potential_energy": {"eV": 12.29, "as_percent_of_the_kick": 86, "fs": 91.2, "the_struck_atom's_distance_from_its_site_Å": 1.73}, "most_kinetic_energy_of_another_atom": {"element": "Si", "eV": 8.17, "fs": 19.1}, "closest_approaches_Å": {"Si–Si": 1.66}, "error_of_the_PAW_files_for_two_free_atoms_that_close_as_percent_of_the_kick": {"Si–Si": -0.5}}, "what_it_leaves_in_r²SCAN": {"kick_eV": 14.3, "the_struck_atom_ends": "on its own site, 0.5 Å from its start", "empty_sites": [{"element": "Si", "from_the_struck_atom's_site_Å": 2.36}], "atoms_out_of_place": 1, "those_atoms": [{"atom": "another Si (number 51)", "moved_Å": 4.87, "nearest_site": "Si", "from_that_site_Å": 2.2, "from_the_nearest_empty_site_or_its_periodic_image_Å": 4.87, "neighbours_Å": [["Si", 2.43], ["Si", 2.48], ["Si", 2.49], ["Si", 2.6], ["Si", 2.65], ["Si", 2.66], ["Si", 2.73]]}], "atoms_that_took_a_like_atom's_site": 0}, "energies_by_method": {"about": "Single points in VASP, without spin, on the r²SCAN structures from the kick of 14.3 eV, each less the perfect cell's energy in the same method. They show how far the methods agree on the energies behind the threshold, and aren't thresholds themselves.", "potential_energy_of_its_highest_frame": {"r²SCAN": {"eV": 12.29}, "PBEsol": {"eV": 10.39, "percent_over_r²SCAN": -15.4}, "RPBE": {"eV": 11.08, "percent_over_r²SCAN": -9.8}, "HSE06": {"eV": 12.71, "percent_over_r²SCAN": 3.5}, "with_other_settings": {"r²SCAN on four k-points": {"eV": 12.23, "percent_over_r²SCAN": -0.5}}, "the_methods_agree_on_its_sign": true}}, "projectiles_from_r²SCAN's_threshold_for_any_damage": {"about": "The least energy with which each could hand a free atom of this element 13.7 eV, in one head-on collision. These aren't a real ion's thresholds: it loses energy on its way in and pushes on several atoms at once, but in a compound can hand on more by way of another element's atom.", "ions_eV": {"H": 102.0, "He": 31.4, "B": 17.1, "F": 14.2, "Ar": 14.1, "As": 17.3, "Xe": 23.6}, "electron_keV": 153.0}, "further_tests": ["When the r²SCAN trajectory of the kick of 14.3 eV was followed further, the crystal still had a vacancy after 3.5 ps."], "structures": {"about": "Lengths are in Å, positions are Cartesian, and atoms are counted from 0.", "primitive_cell": {"symbols": ["Si", "Si"], "cell": [[0.0, 2.72, 2.72], [2.72, 0.0, 2.72], [2.72, 2.72, 0.0]], "positions": [[4.0801, 4.0801, 4.0801], [0.0, 0.0, 0.0]]}, "struck_atom_of_the_primitive_cell": 0, "supercell_in_primitive_vectors": [[-5, 2, 2], [-2, 5, -1], [-1, -2, -2]], "struck_atom_of_the_supercell": {"number": 0, "starts_at": [12.24, -17.68, -4.08]}, "supercell_after_the_kick_of_14.3_eV": {"symbols": ["Si", "Si", "Si", "Si", "Si", "Si", "Si", "Si", "Si", "Si", "Si", "Si", "Si", "Si", "Si", "Si", "Si", "Si", "Si", "Si", "Si", "Si", "Si", "Si", "Si", "Si", "Si", "Si", "Si", "Si", "Si", "Si", "Si", "Si", "Si", "Si", "Si", "Si", "Si", "Si", "Si", "Si", "Si", "Si", "Si", "Si", "Si", "Si", "Si", "Si", "Si", "Si", "Si", "Si", "Si", "Si", "Si", "Si", "Si", "Si", "Si", "Si", "Si", "Si", "Si", "Si", "Si", "Si", "Si", "Si", "Si", "Si", "Si", "Si", "Si", "Si", "Si", "Si", "Si", "Si", "Si", "Si", "Si", "Si", "Si", "Si", "Si", "Si", "Si", "Si", "Si", "Si", "Si", "Si", "Si", "Si", "Si", "Si", "Si", "Si", "Si", "Si", "Si", "Si", "Si", "Si", "Si", "Si", "Si", "Si", "Si", "Si", "Si", "Si", "Si", "Si", "Si", "Si", "Si", "Si", "Si", "Si", "Si", "Si", "Si", "Si", "Si", "Si", "Si", "Si", "Si", "Si", "Si", "Si", "Si", "Si", "Si", "Si", "Si", "Si", "Si", "Si", "Si", "Si"], "cell": [[10.8802, -8.1601, -8.1601], [10.8802, -8.1601, 8.1601], [-10.8802, -8.1601, -8.1601]], "positions": [[11.77, -17.79, -3.92], [8.15, -21.73, -8.07], [17.69, -14.9, -1.32], [13.33, -19.05, -5.27], [6.77, -12.28, -9.48], [2.75, -16.38, -13.6], [9.53, -12.25, -6.83], [5.44, -16.32, -10.89], [9.57, -14.96, -4.15], [5.47, -19.01, -8.1], [12.33, -12.21, -4.12], [8.14, -16.31, -8.15], [12.26, -14.96, -1.33], [8.32, -18.98, -5.42], [15.06, -12.25, -1.32], [10.96, -16.28, -5.5], [17.67, -9.51, -1.35], [13.64, -13.6, -5.46], [17.73, -12.16, 1.5], [13.44, -16.41, -2.79], [20.47, -9.45, 1.27], [16.29, -13.65, -2.74], [4.04, -9.52, -9.61], [0.0, -13.77, -13.63], [6.76, -9.52, -6.77], [2.65, -13.61, -10.83], [9.45, -6.88, -6.79], [5.39, -10.97, -10.84], [6.75, -12.2, -4.12], [2.74, -16.29, -8.16], [9.45, -9.52, -4.06], [5.41, -13.6, -8.1], [12.27, -6.9, -4.07], [8.15, -10.88, -8.16], [9.6, -12.27, -1.43], [5.44, -16.3, -5.41], [12.29, -9.55, -1.31], [8.15, -13.56, -5.45], [14.95, -6.78, -1.36], [10.85, -10.86, -5.45], [12.26, -12.25, 1.38], [8.41, -16.39, -2.69], [14.96, -9.49, 1.37], [10.98, -13.66, -2.78], [17.67, -6.79, 1.39], [13.7, -10.87, -2.69], [17.83, -9.43, 4.13], [13.65, -13.6, 0.04], [1.37, -9.44, -6.86], [-2.56, -13.43, -10.94], [4.17, -6.75, -6.73], [-2.86, -13.63, -8.05], [4.09, -9.48, -4.09], [-0.01, -13.58, -8.18], [6.87, -6.67, -4.0], [2.6, -10.83, -8.28], [10.0, -3.99, -4.04], [5.42, -8.17, -8.18], [6.77, -9.53, -1.3], [2.65, -13.54, -5.46], [9.59, -6.85, -1.43], [5.37, -10.86, -5.46], [11.98, -3.95, -1.58], [8.09, -8.14, -5.41], [6.81, -12.25, 1.34], [2.72, -16.3, -2.72], [9.52, -9.52, 1.42], [5.45, -13.64, -2.79], [12.24, -6.72, 1.31], [8.11, -10.89, -2.69], [14.85, -3.99, 1.29], [10.94, -8.28, -2.74], [12.25, -9.52, 4.08], [8.18, -13.56, -0.03], [14.9, -6.76, 4.05], [10.88, -10.88, 0.03], [17.8, -6.88, 6.75], [13.63, -10.88, 2.73], [-1.4, -6.81, -6.82], [-5.42, -10.78, -10.91], [1.34, -6.79, -4.08], [-2.51, -10.82, -8.32], [4.09, -4.04, -4.02], [-0.03, -8.18, -8.23], [1.39, -9.56, -1.36], [-2.72, -13.61, -5.4], [4.1, -6.84, -1.38], [0.04, -10.78, -5.44], [6.78, -3.97, -1.42], [2.73, -8.11, -5.45], [10.1, -1.55, -1.74], [5.46, -5.37, -5.32], [3.9, -9.62, 1.49], [-0.02, -13.59, -2.73], [6.61, -6.86, 1.51], [2.77, -10.9, -2.73], [9.59, -4.01, 1.36], [5.53, -8.12, -2.73], [6.78, -9.56, 4.18], [2.77, -13.63, -0.02], [9.53, -6.86, 4.07], [5.38, -10.89, 0.08], [12.22, -4.03, 4.06], [8.23, -8.19, -0.02], [12.24, -6.82, 6.8], [8.12, -10.88, 2.76], [15.03, -4.12, 6.79], [10.93, -8.11, 2.67], [-1.36, -4.1, -4.09], [-5.35, -8.2, -8.15], [-1.39, -6.79, -1.34], [-5.32, -10.79, -5.49], [1.37, -4.07, -1.36], [-2.72, -8.18, -5.47], [4.08, -1.33, -1.34], [-0.01, -5.47, -5.45], [1.46, -6.74, 1.29], [-2.72, -10.89, -2.71], [4.13, -4.03, 1.39], [0.0, -8.16, -2.7], [6.97, -1.41, 1.24], [2.73, -5.44, -2.71], [3.98, -6.83, 4.12], [0.01, -10.92, -0.03], [6.79, -4.08, 4.07], [2.75, -8.19, 0.0], [9.51, -1.35, 4.08], [5.37, -5.38, -0.05], [9.5, -4.1, 6.83], [5.32, -8.29, 2.8], [12.23, -4.14, 9.52], [8.13, -8.14, 5.47], [-1.37, -1.37, -1.38], [-5.4, -5.47, -5.48], [1.36, -1.36, 1.38], [-2.73, -5.42, -2.72], [4.11, 1.31, 1.37], [0.0, -2.73, -2.74], [4.12, -1.36, 4.06], [0.02, -5.45, -0.01], [6.82, 1.33, 4.08], [2.72, -2.71, 0.03], [4.05, 4.08, 4.03], [-0.01, -0.02, 0.01]]}}, "run_times": ["r²SCAN relaxation of the crystal's own cell in VASP (2 atoms): 25 s on 16 vCPUs (AMD EPYC).", "r²SCAN relaxation in VASP (144 atoms): 186 s on 32 vCPUs (AMD EPYC).", "a leg of a r²SCAN trajectory in VASP, 6 runs (144 atoms): 1,048 to 3,145 s each on 32 vCPUs (AMD EPYC, Intel Xeon).", "single points in VASP (r²SCAN, PBEsol, RPBE), 2 runs (144 atoms): 107 to 143 s each on 32 vCPUs (AMD EPYC, Intel Xeon).", "single point in VASP (r²SCAN), 2 runs (144 atoms): 184 to 214 s each on 32 vCPUs (AMD EPYC, Intel Xeon).", "single points in VASP (r²SCAN, HSE06), 2 runs (144 atoms): 1,165 to 1,344 s each on 32 vCPUs (AMD EPYC).", "r²SCAN single point in VASP, with Bader's charges by critic2 (144 atoms): 74 s on 32 vCPUs (AMD EPYC)."]}